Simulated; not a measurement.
{"formula": "BaUP2S8", "space_group": "P4_2/mbc", "property": "a calculation that gave no result", "of": {"calculation": "harmonic phonons", "settings": {"functional": "r2SCAN", "listed": true}}, "method": {"name": "harmonic phonons, for the crystal as relaxed in r²SCAN+rVV10", "program": "dft"}, "notes": ["The remaining notes are on the crystal's structure and ground state.", "A partly filled 5f shell has several states in r²SCAN, and a calculation can end in one that is up to 0.1 eV per atom above the lowest, with another gap and another ranking of the magnetic orders.", "The ground state's moments on uranium are the spins alone, without the orbital moments that spin–orbit coupling brings. The real moments on uranium, and their order, may be quite different, or they may vanish.", "r²SCAN puts the filled 5f levels of uranium too high and the empty ones too low, so the real gap may be much wider than r²SCAN's.", "With spin–orbit coupling a gap in r²SCAN+rVV10 is usually too narrow, so it needn't be nearer the real one than the gap without.", "r²SCAN+rVV10 can choose the wrong magnetic order, or give one to a crystal that really has none."], "caution": "The crystal's structure or ground state is in some doubt; see the notes after the results.", "structure": {"cell": {"a": 11.214, "c": 9.692}, "sites": [["Ba", "4d", 0, 0.5, 0.25], ["U", "4b", 0, 0, 0.25], ["P", "8h", 0.0369, 0.2305, 0], ["S", "8h", 0.1343, 0.0747, 0], ["S", "8h", 0.1395, 0.3764, 0], ["S", "16i", 0.0696, 0.7743, 0.1727]], "relaxed_in": "r²SCAN+rVV10", "starting_structure": "a calculated one from the Materials Project"}, "ground_state": {"method": "r²SCAN+rVV10", "program": "dft", "energy_above_hull_meV_per_atom": 0, "magnetic_order": "ferromagnetic", "kind_of_order_is_decided_in_this_method": false}, "notes_on_the_results": {"notes": ["No spectrum is given, since one of its calculations didn't finish.", "The remaining notes are on the crystal's structure and ground state.", "A distortion to a lower symmetry shifts atoms by up to 0.02 Å, which is averaged out in the structure that is given.", "The ground state's band edges weren't searched for again with spin–orbit coupling, so its gap with that may be too wide."]}, "run_times": {"this_calculation": ["r²SCAN+rVV10 single point, with its SCF unconverged (96 atoms, 32 k-points, spin-polarised): 2.6 h on 16 vCPUs (AMD EPYC).", "r²SCAN+rVV10 single point, with its SCF unconverged, 33 runs (spin-polarised): from 82 min (96 atoms, 32 k-points) to 4.9 h (192 atoms, 16 k-points) on 32 vCPUs, summing to 75 h.", "r²SCAN+rVV10 single point (96 atoms, 32 k-points, spin-polarised): 3.1 h on 16 vCPUs (AMD EPYC).", "r²SCAN+rVV10 single point (96 atoms, 32 k-points, spin-polarised): 2.7 h on 32 vCPUs (AMD EPYC).", "r²SCAN+rVV10 single point, out of memory (192 atoms, 16 k-points, spin-polarised): 16 s on 32 vCPUs (Intel Xeon).", "Together these used 2581 vCPU-hours."]}}